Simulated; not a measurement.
{"formula": "Tl2CuNiCl6", "space_group": "I4/mmm", "property": "electric field gradients and quadrupole couplings", "method": {"name": "r²SCAN+U (U = 3 eV on Cu and 2.4 eV on Ni)", "program": "our DFT code", "known_error": "In our tests on 74 crystals, none a known magnet or with a U, 83 quadrupole couplings lay typically 10% from the measured ones, but small ones can be far off, and in four salts with nearly degenerate d orbitals Fe's Mössbauer splittings were mostly 1.6 to 3 times too large."}, "notes": ["The gradients are for atoms at rest. Vzz is the tensor's principal value of largest size. A coupling is the size of eQVzz/h, for the isotope's tabulated quadrupole moment Q (Stone, IAEA, INDC(NDS)-0833, 2021). A site's number counts its element's sites in the structure's order.", "Spin–orbit coupling is left out, which can move the gradients at and beside Tl. In our tests it moved some heavy elements' by next to nothing, and Bi's in Bi₂Se₃ by over half.", "The gradient at Ni is less sure than the known error says. In our repeats of gradients over 0.3 × 10²¹ V/m² that passed our other checks, our DFT code's and VASP's sizes differed by over a quarter at 17 of 48 sites of Ni and 12 of 44 of Ir, against 4% of all others.", "We haven't compared a gradient at Tl with measurement, so the known error doesn't cover it.", "The gradients are those of the magnetic state, whose order, uneven filling of the orbitals or slight distortion can give a site a gradient or an asymmetry that the structure's symmetry forbids. Where it makes a site's atoms differ, the largest is given. An NQR line leaves out the hyperfine field of that order, which would split it.", "The remaining notes are on the crystal's structure and ground state.", "In our tests on five chlorides and bromides, the gap in r²SCAN with a U was up to 1.5 eV too narrow.", "r²SCAN+U can choose the wrong magnetic order, or give one to a crystal that really has none.", "Where Cu is beyond divalent, the gap and the moments can be false: r²SCAN with a U gave both to LaCuO₃, whose films are paramagnetic metals (Wang et al., arXiv:2504.07369, 2025)."], "caution": "The crystal's structure or ground state is in some doubt; see the notes after the results.", "structure": {"cell": {"a": 6.749, "c": 10.252}, "sites": [["Tl", "4d", 0, 0.5, 0.25], ["Cu", "2a", 0, 0, 0], ["Ni", "2b", 0, 0, 0.5], ["Cl", "4e", 0, 0, 0.2751], ["Cl", "8h", 0.2414, 0.2414, 0]], "relaxed_in": "r²SCAN+U (U = 3 eV on Cu and 2.4 eV on Ni)", "starting_structure": "a calculated one from the Alexandria database"}, "values": {"sites": {"Tl": {"Vzz_1e21_V_per_m2": 2.18, "asymmetry": 0.0}, "Cu": {"Vzz_1e21_V_per_m2": -13.1, "asymmetry": 0.0, "Vzz_axis": "along c", "isotope": "63Cu", "quadrupole_coupling_size_MHz": 69.5, "highest_NQR_line_MHz": 34.8}, "Ni": {"Vzz_1e21_V_per_m2": -7.77, "asymmetry": 0.0, "isotope": "61Ni", "quadrupole_coupling_size_MHz": 30.4, "highest_NQR_line_MHz": 15.2}, "Cl1": {"Vzz_1e21_V_per_m2": 12.1, "asymmetry": 0.0, "isotope": "35Cl", "quadrupole_coupling_size_MHz": 23.9, "highest_NQR_line_MHz": 12.0}, "Cl2": {"Vzz_1e21_V_per_m2": 18.6, "asymmetry": 0.09, "isotope": "35Cl", "quadrupole_coupling_size_MHz": 36.8, "highest_NQR_line_MHz": 18.4}}}, "ground_state": {"method": "r²SCAN+U", "program": "our DFT code", "energy_above_hull_meV_per_atom": 39, "magnetic_order": "ferrimagnetic"}, "notes_on_the_results": {"notes": ["By Löwdin's projections, Cu's d orbitals hold 9.47 electrons, and dxy + dx²−y² − (dxz + dyz)/2 − dz² is −0.48, with z along the axis of Vzz. These counts move charge from anions to cations, so they compare only between sites with like neighbours, and to about 0.03 electron. A positive imbalance makes Vzz more positive, but uneven p orbitals, which aren't counted, often outweigh it.", "The remaining notes are on the crystal's structure and ground state.", "The electrons with a U may settle in several states, and this is the lowest that a search found in this cell."]}, "run_times": {"this_property": ["Our DFT code, r²SCAN+U single point with electric field gradients (10 atoms, 200 k-points, spin-polarised): 40 s on 4 vCPUs (Intel Xeon).", "Our DFT code, r²SCAN+U single point (10 atoms, 200 k-points, spin-polarised): 44 s on 4 vCPUs (Intel Xeon).", "Together these used 5.6 vCPU-minutes."]}}